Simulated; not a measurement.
{"formula": "ScHfIrAu", "space_group": "P4mm", "property": "Mössbauer parameters", "of": {"nucleus": "197Au"}, "method": {"name": "r²SCAN", "program": "dft", "known_error": "Those of linear gold(I) were 11 to 38% too small, and those of square-planar gold(III) up to 1.9 mm/s off, most of all where the measured one is near zero."}, "notes": ["Spin–orbit coupling is left out, which can move the gradients at and beside Hf, Ir and Au. In our tests it moved some heavy elements' by next to nothing, and Bi's in Bi₂Se₃ by over half.", "The line was fitted to shifts from −1.47 to +2.45 mm/s, so one outside that range may be further off."], "values": {"sites": {"Au": {"isomer_shift_mm_per_s": null, "quadrupole_splitting_mm_per_s": 0.15, "Vzz_1e21_V_per_m2": 1.41, "asymmetry": 0, "Vzz_axis": "along c"}}}, "structure": {"cell": {"a": 3.188, "c": 7.177}, "sites": [["Sc", "1a", 0, 0, 0], ["Hf", "1a", 0, 0, 0.4714], ["Ir", "1b", 0.5, 0.5, 0.2434], ["Au", "1b", 0.5, 0.5, 0.737]], "relaxed_in": "r²SCAN", "starting_structure": "a calculated one from the Alexandria database"}, "ground_state": {"method": "r²SCAN", "program": "dft", "energy_above_hull_meV_per_atom": 117, "magnetic_order": "none"}, "notes_on_the_results": {"notes": ["The parameters are for atoms at rest. Velocities are for the γ ray of 77.3 keV. The splitting has the sign of eQVzz, for the ground level's tabulated quadrupole moment Q of +547 mb (Stone, IAEA, INDC(NDS)-0833, 2021).", "At Au the isomer shift comes out as +5.31 mm/s.", "By Löwdin's projections in the DFT code, Au's d orbitals hold 9.57 electrons, and dxy + dx²−y² − (dxz + dyz)/2 − dz² is +0.01, with z along the axis of Vzz. These counts move charge from anions to cations, so they compare only between sites with like neighbours, and to about 0.03 electron. A positive imbalance makes Vzz more positive, but uneven p orbitals, which aren't counted, often outweigh it.", "The isomer shift is against a source in Pt, from the density at the nucleus by a straight line that is fitted to the measured shifts of 12 sites. It misses those by nearly a fifth of their range, so the shift isn't given as a value."]}, "run_times": {"this_property": ["r²SCAN single point with electric field gradients (4 atoms, 13,750 k-points): 4.0 min on 4 vCPUs (Intel Xeon).", "r²SCAN single point with electric field gradients on a coarser k-mesh as a check (4 atoms, 5,184 k-points): 61 s on 4 vCPUs (Intel Xeon).", "r²SCAN single point (4 atoms, 2,890 k-points): 68 s on 4 vCPUs (Intel Xeon).", "Together these used 25 vCPU-minutes."]}}